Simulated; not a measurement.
{"formula": "SrMg5Br12", "space_group": "C2/m", "property": "relaxed structure and formation energy", "method": {"name": "r²SCAN+rVV10", "program": "dft", "known_error": "On layered crystals in our tests, it missed measured formation enthalpies by 0.08 eV per atom and volumes by 1.9% on average. Its competing phases and elements may have used any of our builds. Put on one zero, their energies agreed within 0.13 meV per atom in nine of ten, but about one magnetic run in fifty ended in another state."}, "notes": ["A learned potential took the relaxation's first steps, and DFT finished it. No distortion of lower symmetry was looked for, except any that an order of spins or orbitals brings, so the crystal may be unstable against one.", "The hull is built from a list of measured and predicted phases of these elements, in the same method. Most of those were relaxed by a learned potential and then loosely by DFT, which in a few left the potential's cell as it was.", "A label such as Mg1 counts that element's sites, in the structure's order.", "The formation energy is relative to fcc Sr (ferromagnetic in r²SCAN+rVV10, unlike the real metal; the moments lower that metal by about 8 meV per Sr atom), hcp Mg and solid Br₂.", "Our list of phases has no other structure of this formula, so none was compared.", "The gap of a halide in r²SCAN+rVV10 is typically 25 to 35% too narrow, by our tests."], "caution": "Some of these results are doubtful; see the notes after them.", "structure": {"cell": {"a": 6.826, "b": 11.823, "c": 12.738, "beta": 100.3}, "sites": [["Sr", "2a", 0, 0, 0], ["Mg", "2d", 0, 0.5, 0.5], ["Mg", "4g", 0, 0.3333, 0], ["Mg", "4h", 0, 0.1666, 0.5], ["Br", "4i", 0.1267, 0, 0.3823], ["Br", "4i", 0.3282, 0, 0.8743], ["Br", "8j", 0.1284, 0.3337, 0.3843], ["Br", "8j", 0.2271, 0.1851, 0.1258]], "relaxed_in": "r²SCAN+rVV10", "before_relaxation": {"source": "a calculated one from the Alexandria database", "space_group": "C2/m", "cell": {"a": 6.922, "b": 11.995, "c": 14.238, "beta": 90.15}, "sites": [["Sr", "2a", 0, 0, 0], ["Mg", "2d", 0, 0.5, 0.5], ["Mg", "4g", 0, 0.3333, 0], ["Mg", "4h", 0, 0.1664, 0.5], ["Br", "4i", 0.1658, 0, 0.397], ["Br", "4i", 0.3696, 0, 0.8886], ["Br", "8j", 0.1661, 0.3334, 0.3975], ["Br", "8j", 0.1855, 0.185, 0.1113]]}}, "values": {"formation_energy_eV_per_atom": -1.796, "energy_above_hull_meV_per_atom": 33, "cohesive_energy_eV_per_atom": 3.4, "band_gap_eV": 4.92, "density_g_per_cm3": 3.84, "volume_Å3_per_atom": 28.1, "magnetic_order": "none", "dimensions_of_bonding": 2, "is_polar": false, "nearest_neighbours_Å": {"Mg–Br": 2.67, "Sr–Br": 2.98}, "neighbours": {"Sr": "6 Br at 2.98 Å [SrBr₆ octahedron, angles 85 to 95°]", "Mg1 and Mg3": "6 Br at 2.70 to 2.72 Å [MgBr₆ octahedron, angles 86 to 94°]", "Mg2": "6 Br at 2.67 Å [MgBr₆ octahedron, angles 85 to 98°]", "Br1 and Br3": "3 Mg at 2.70 to 2.72 Å", "Br2 and Br4": "2 Mg at 2.67 Å (95° apart) and 1 Sr at 2.98 Å"}, "shortest_distances_of_other_pairs_Å": {"Mg–Mg": 3.94, "Sr–Mg": 3.94}, "lowest_mixture_of_other_formulas": [{"formula": "MgBr2", "space_group": "P-3m1", "share_of_atoms": 0.833, "formation_energy_eV_per_atom": -1.71, "structure_is_from": "the Materials Project"}, {"formula": "SrBr2", "space_group": "P4/n", "share_of_atoms": 0.167, "formation_energy_eV_per_atom": -2.424, "structure_is_from": "the Materials Project"}], "energy_above_that_mixture_meV_per_atom": 33}, "notes_on_the_results": {"notes": ["Through its 6 Br, Sr shares edges with 6 Mg. Through their 6 Br, Mg1 and Mg3 each share edges with 6 Mg. Through its 6 Br, Mg2 shares edges with 3 Sr and 3 Mg.", "The strongest bonds, judged by their lengths, form layers, and the shortest contact between those is Br–Br at 3.89 Å.", "No moments survive from a start with parallel spins.", "Whether the band gap is direct is left open, since the calculated cell is nearly 3 copies of a smaller one, whose bands it folds together."]}, "run_times": {"relaxation_and_ground_state": ["The learned potential PET-MAD, first guess at the structure, which DFT may not use (18 atoms): 12 s on 4 vCPUs (Intel Xeon).", "r²SCAN+rVV10 single point (18 atoms, 16 k-points, spin-polarised): 24 s on 4 vCPUs (Intel Xeon).", "r²SCAN+rVV10 relaxation, 3 runs (18 atoms): from 4 s (24 k-points, 2 steps) to 16 s (105 k-points, 2 steps) on 16 vCPUs, summing to 32 s.", "r²SCAN+rVV10 single point with band energies (18 atoms, 24 k-points, bands at 67 k-points): 14 s on 16 vCPUs (Intel Xeon).", "r²SCAN+rVV10 single point with band energies (18 atoms, 24 k-points, bands at 5 k-points): 11 s on 4 vCPUs (Intel Xeon).", "Together these used 15 vCPU-minutes."]}}